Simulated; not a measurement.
{"formula": "DyNbO4", "space_group": "I4_1/a", "property": "point defect", "of": {"defect": "Ti on Nb's site"}, "method": {"name": "r²SCAN supercell at one k-point, searched from several starting structures in PBEsol, relaxed in VASP, given its energies by single points in our DFT code, corrected for its size, and set against HSE06's band edges", "program": "VASP 6.6.1 for the supercells' structures, with our DFT code for their energies, our DFT code for the band edges and the permittivity, and pydefect 0.10.1 for the correction", "known_error": "Twenty-four acceptors' levels were 0.26 eV from measured ones on average, and mostly too deep; formation energies were 0.5 eV off for Schottky and Frenkel pairs, nearly all in halides, and a like calculation of neutral oxygen vacancies was 0.8 eV off. All those tests but the oxygen vacancies' had VASP's energies for the supercells, and not our DFT code's. The cells weren't relaxed again in our DFT code, which would usually change the energies only slightly."}, "notes": ["Charges from +3 to −1 were calculated, in a supercell of 60 atoms whose images lie 9.9 Å apart. There, at one mean-value k-point, away from Γ, VASP relaxed 16 defect structures with PBEsol, and then, with r²SCAN, the best at each charge that the defect held. A relaxation stops, often at its first step in the second functional, once it is predicted to gain under 4 meV more in the first or 8 meV in the second, and that gain is counted. One that runs out of steps may have up to 50 meV left. The size correction (after Kumagai and Oba) uses a static permittivity of 14 to 21 by axis.", "Aligned by the mean electrostatic potential, HSE06's valence-band top lies 0.70 eV below r²SCAN's, and its conduction-band bottom 0.45 eV above r²SCAN's, whose gap is 4.31 eV with the supercell's settings. The 4f electrons of Dy are held in the core, so any band edge, level or trapping that they would bring is left out. Unless it is said below, a deep level stays put while those edges move, so its depth changes by that edge's shift.", "Where Ti has a partly filled d or f shell, its levels are less sure, since r²SCAN misplaces such a shell.", "This Ti has no valence electron left to give once the defect's charge is −1, so at +1 the further holes are on the host's atoms. Only the nearest neighbours are listed, so longer bonds may be left out. In such a compound of Nb, HSE06's gap may be too wide as well as too narrow, and the levels' depths err with it. The edges' error also passes into the formation energies of charged states, and of those with a shallow or localised carrier.", "The remaining notes are on the crystal's structure and ground state.", "Dy is calculated as trivalent, with its 4f electrons held in the core, so their moment and levels are left out. Its PAW file is pslibrary's, regenerated with an added f projector that was set by agreement with VASP.", "The gap in r²SCAN is usually too narrow, but the 4f levels that are left out, above all Pr's and Tb's, can really lie inside a wide gap, and make the real one narrower still."], "caution": "Some of these results are doubtful; see the notes after them.", "values": {"host_band_gap_eV": 5.46, "stable_charges": [1, -1], "further_charges_may_be_stable": true, "transition_levels": [{"charges": "+1/-1", "above_valence_band_eV": 1.04, "below_conduction_band_eV": 4.41}], "formation_energy_with_fermi_level_at_valence_band_top_eV": {"+1": null, "-1": 2.73}, "formation_energy_with_fermi_level_in_mid_gap_eV": 0.0, "growth_for_these_energies": {"favours_the_defect": "most", "chemical_potentials_from_elements_at_0_K_eV": {"Ti": -7.78, "Nb": -7.89}, "in_equilibrium_with": ["O₂ gas at 1000 K and 1 bar", "solid Dy₂Ti₂O₇ from the Materials Project"]}}, "structure": {"origin_choice": 2, "cell": {"a": 5.191, "c": 10.965}, "sites": [["Dy", "4a", 0, 0.25, 0.125], ["Nb", "4b", 0, 0.25, 0.625], ["O", "16f", 0.1778, 0.0003, 0.2852]], "relaxed_in": "r²SCAN", "starting_structure": "a calculated one from the Materials Project"}, "ground_state": {"method": "r²SCAN", "program": "our DFT code", "energy_above_hull_meV_per_atom": 0, "magnetic_order_without_4f_moments": "none"}, "notes_on_the_results": {"notes": ["The formation energies and levels are from single points in our DFT code with r²SCAN, at the same k-point, on the structures that VASP relaxed: the perfect cell's and the defect's at charges of +3, +2, +1, 0 and −1, and also as the trapped hole distorts it. The elements' energies are our DFT code's too, as the chemical potentials are. The structures, the spins, the orbitals that decide which states count and the relaxation that follows a capture are VASP's. So are r²SCAN's own gap and band edges above. Our DFT code holds the 4f electrons of Dy in the core too, with an f projector that was set by agreement with VASP.", "The level (+1/−1) takes more than one electron at once, but there the charge 0 lies 0.06 eV higher with its hole self-trapped (and its self-interaction taken out), so near that a negative U isn't shown.", "At a charge of −1, it has 4 O at 1.86 Å, where Nb had 4 O at 1.87 Å. At a charge of +1, it has 5 O at 1.81 to 2.11 Å, where Nb had 4 O at 1.87 Å, and lies 0.5 Å off the site, and one O atom has moved 1.0 Å off its site, and two O have formed a bond of 1.50 Å.", "The following capture's numbers are only for information, and aren't settled, since one of its two states is never stable. At a charge of 0 the defect can capture an electron from the conduction-band bottom, which frees 4.47 eV. The atoms then move, by 3.2 amu^½ Å in mass-weighted distance, and give 1.20 eV to phonons, so the emission peaks at 3.27 eV. Of that relaxation, 0.36 eV is the correction for the cell's size, mostly for the ions' polarisation beyond it. The motion and its forces are only those within the cell. By the forces that set off that motion, the phonons' mean energy is 50 meV, and so the Huang–Rhys factor is 24. That makes the band 0.58 eV wide at half its height in the cold, and 0.67 eV at 300 K. The two states' parabolas cross 2.2 eV up, which is the classical barrier to capture without light. Any error in HSE06's gap passes into these energies. This capture is at the level (0/−1), 0.99 eV above the valence-band top and 4.47 eV below the conduction-band bottom. That isn't among the levels above, since the state at a charge of 0 misses being stable by 0.06 eV where it comes nearest. In that state the hole traps itself. 68% of its orbital is on one O, with 12% in all on two more O nearby. The first O's bond to Ti, of 1.86 Å, lengthens by 0.13 Å, its 2 bonds to Dy, of 2.31 to 2.36 Å, lengthen by 0.10 Å, and its bond to Nb, of 2.68 Å, lengthens by 0.27 Å. The O moves 0.20 Å relative to those neighbours.", "With the Fermi level at the valence-band top, the formation energy is 1.74 eV at a charge of 0. By these runs that charge is never stable.", "O₂ is taken as no richer than at 1000 K and 1 bar, and all else is at 0 K. With the Fermi level less than 2.73 eV below the conduction-band bottom its energy is below zero, so it would form until it had pushed the Fermi level back.", "Another form of this crystal is 3 meV per atom lower, so this one may be unstable to a distortion that this supercell can't hold.", "With two or more holes, this defect may have a lower structure than the search found, since two O atoms can then bond, and not every pair was tried. So the values that this is likeliest to change aren't given, and the others are for the structures that were found."]}, "run_times": {"this_property": ["Our DFT code, r²SCAN single point (12 atoms, 75 k-points): 5 s on 4 vCPUs (Intel Xeon).", "Our DFT code, HSE06 single point with band energies (12 atoms, 32 k-points, bands at 3 k-points): 28 s on 16 vCPUs (AMD EPYC).", "Our DFT code, r²SCAN single point with band energies (12 atoms, 128 k-points, bands at 4 k-points): 5 s on 4 vCPUs (Intel Xeon).", "Our DFT code, r²SCAN DFPT Γ-point phonons, permittivity and Born charges with their ground state (12 atoms, 75 k-points): 5.8 min on 4 vCPUs (Intel Xeon 6975P-C).", "pydefect, finite-size charge corrections, 23 runs: 1 to 3 s each on 4 vCPUs (AMD EPYC), summing to 54 s.", "Our DFT code, r²SCAN single point, 7 runs (60 atoms, 1 k-point): from 8 s to 16 s (both of those: charged cell) on 16 vCPUs (Intel Xeon), summing to 87 s.", "Our DFT code, r²SCAN single point with band energies (12 atoms, 128 k-points, bands at 15 k-points): 5 s on 16 vCPUs (Intel Xeon).", "Its runs, timed or not, include those on the perfect crystal, and any on an element, but not those behind its hull of competing phases."]}}